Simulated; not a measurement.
{"formula": "Zr4Al3", "space_group": "P6/mmm", "property": "plasma frequency and Fermi velocity", "method": {"name": "r²SCAN", "program": "The DFT code and BoltzTraP2 26.3.1", "known_error": "In our tests on 28 metals, its plasma frequencies missed the measured ones by 13% in the median and were mostly too high, most of all in the magnets Fe and FeSn, at 1.7 and 2.6 times the measured."}, "notes": ["BoltzTraP2 interpolated the bands from 793 irreducible k-points. The sums over the Fermi surface are at 300 K, without spin–orbit coupling. The plasma frequency is Drude's, unscreened. All electrons are taken to have one mean free path λ, which isn't calculated. Correlations that make electrons heavier are left out."], "values": {"plasma_frequency_eV": 3.94, "rms_fermi_velocity_1e5_m_per_s": 5.1, "resistivity_times_mean_free_path_1e-16_ohm_m2": 17.3, "lowest_plasma_frequency_eV": 3.34, "highest_plasma_frequency_eV": 4.92, "resistivity_times_mean_free_path_along_best_axis_1e-16_ohm_m2": 12.2, "resistivity_times_mean_free_path_along_worst_axis_1e-16_ohm_m2": 21.9}, "structure": {"cell": {"a": 5.441, "c": 5.392}, "sites": [["Zr", "2c", "1/3", "2/3", 0], ["Zr", "2e", 0, 0, 0.2391], ["Al", "3g", 0.5, 0, 0.5]], "relaxed_in": "r²SCAN", "starting_structure": "a calculated one from the Materials Project"}, "ground_state": {"method": "r²SCAN", "program": "dft", "energy_above_hull_meV_per_atom": 0, "magnetic_order": "none"}, "notes_on_the_results": {"notes": ["The plasma frequency is 3.34 eV in the ab plane and 4.92 along c, with a root mean square of 3.94.", "The resistivity times λ is 21.9 × 10⁻¹⁶ Ω m² in the ab plane and 12.2 along c, with a harmonic mean of 17.3."]}, "run_times": {"this_property": ["r²SCAN single point with band energies, 2 runs (7 atoms, 392 k-points): 4 s (bands at 60 k-points) and 6 s (bands at 133 k-points) on 4 vCPUs (AMD EPYC).", "r²SCAN single point with band energies, 5 runs (7 atoms, 392 k-points): from 5 s (bands at 320 k-points) to 19 s (bands at 793 k-points) on 16 vCPUs (AMD EPYC), summing to 52 s.", "BoltzTraP2, band interpolation and Boltzmann transport, 4 runs (7 atoms): from 3 s (6 bands, 60 irreducible k-points) to 6 s (6 bands, 793 irreducible k-points) on 4 vCPUs (AMD EPYC), summing to 16 s.", "Together these used 16 vCPU-minutes."]}}